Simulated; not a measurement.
{"formula": "MgTaRhIr", "space_group": "F-43m", "property": "plasma frequency and Fermi velocity", "method": {"name": "r²SCAN", "program": "The DFT code and BoltzTraP2 26.3.1", "known_error": "In our tests on 28 metals, its plasma frequencies missed the measured ones by 13% in the median and were mostly too high, most of all in the magnets Fe and FeSn, at 1.7 and 2.6 times the measured."}, "notes": ["BoltzTraP2 interpolated the bands from 120 irreducible k-points. The sums over the Fermi surface are at 300 K, without spin–orbit coupling. The plasma frequency is Drude's, unscreened. All electrons are taken to have one mean free path λ, which isn't calculated. Correlations that make electrons heavier are left out."], "values": {"plasma_frequency_eV": 4.57, "rms_fermi_velocity_1e5_m_per_s": 4.06, "resistivity_times_mean_free_path_1e-16_ohm_m2": 10.2}, "structure": {"cell": {"a": 6.263}, "sites": [["Mg", "4a", 0, 0, 0], ["Ta", "4b", 0.5, 0.5, 0.5], ["Rh", "4c", 0.25, 0.25, 0.25], ["Ir", "4d", 0.75, 0.75, 0.75]], "relaxed_in": "r²SCAN", "starting_structure": "a calculated one from the Alexandria database"}, "ground_state": {"method": "r²SCAN", "program": "dft", "energy_above_hull_meV_per_atom": 26, "magnetic_order": "none"}, "notes_on_the_results": {"notes": ["On their own k-mesh, these sums have 0.74 states per eV and atom at the Fermi level."]}, "run_times": {"this_property": ["r²SCAN single point with band energies, 3 runs (4 atoms, 9×9×9 k-mesh): from 12 s (bands at 56 k-points) to 28 s (bands at 320 k-points) on 4 vCPUs (Intel Xeon), summing to 54 s.", "BoltzTraP2, band interpolation and Boltzmann transport, 2 runs (4 atoms, 4 bands): 5 s (56 irreducible k-points) and 7 s (120 irreducible k-points) on 4 vCPUs (AMD EPYC).", "Together these used 4.4 vCPU-minutes."]}}